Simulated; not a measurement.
{"formula": "Li2PbMgCl6", "space_group": "R3", "property": "Bader charges", "method": {"name": "r²SCAN, with Bader's analysis of the density", "program": "our DFT code", "known_error": "In our tests on over 100 crystals, our DFT code's and VASP's mean charges of an element differed by 0.01 e in the median, and by about 0.3 e at most, in perchlorates, where our DFT code's match a calculation with all the electrons."}, "notes": ["A Bader charge is not an oxidation state: in a salt it's usually smaller, and in an alloy it also counts how the atoms share the space.", "Our own script averages the atoms' charges, and gives any maximum of the density on a bond between two like atoms of a non-metal or metalloid to those atoms.", "The values leave out spin–orbit coupling.", "The remaining notes are on the crystal's structure and ground state.", "Without spin–orbit coupling, the gap in r²SCAN of a halide of Tl or Pb is typically about 10% too narrow.", "With spin–orbit coupling a gap in r²SCAN is usually too narrow, so it needn't be nearer the real one than the gap without."], "structure": {"cell": {"a": 6.596, "c": 18.083}, "sites": [["Li", "3a", 0, 0, 0], ["Li", "3a", 0, 0, 0.4904], ["Pb", "3a", 0, 0, 0.1999], ["Mg", "3a", 0, 0, 0.6893], ["Cl", "9b", 0.0002, 0.3353, 0.4245], ["Cl", "9b", 0.0174, 0.6186, 0.2661]], "relaxed_in": "r²SCAN", "starting_structure": "a calculated one from the Alexandria database"}, "values": {"mean_charges_e": {"Li": 0.92, "Pb": 1.35, "Mg": 1.75, "Cl": -0.82}, "mean_basin_volumes_Å3": {"Li": 3.8, "Pb": 24.1, "Mg": 5.7, "Cl": 31.5}}, "ground_state": {"method": "r²SCAN", "program": "our DFT code", "energy_above_hull_meV_per_atom": 42, "magnetic_order": "none"}, "run_times": {"this_property": ["Our DFT code, r²SCAN single point with Bader charges (10 atoms, 200 k-points): 26 s on 4 vCPUs (Intel Xeon)."]}}